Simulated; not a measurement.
{"formula": "Au3O2(CO3)2", "space_group": "P2_1/c", "property": "electric field gradients and quadrupole couplings", "method": {"name": "r²SCAN", "program": "dft", "known_error": "These runs use the DFT code's usual PAW data, as the ground state did."}, "notes": ["The gradients are for atoms at rest. Vzz is the tensor's principal value of largest size. A coupling is the size of eQVzz/h, for the isotope's tabulated quadrupole moment Q (Stone, IAEA, INDC(NDS)-0833, 2021). A site's number counts its element's sites in the structure's order.", "Spin–orbit coupling is left out, which can move the gradients at and beside Au. In our tests it moved some heavy elements' by next to nothing, and Bi's in Bi₂Se₃ by over half.", "The gradients are those of the magnetic state, whose order, uneven filling of the orbitals or slight distortion can give a site a gradient or an asymmetry that the structure's symmetry forbids. Where it makes a site's atoms differ, the largest is given. An NQR line leaves out the hyperfine field of that order, which would split it.", "The remaining notes are on the crystal's structure and ground state.", "r²SCAN can choose the wrong magnetic order, or give one to a crystal that really has none."], "caution": "The crystal's structure or ground state is in some doubt; see the notes after the results.", "values": {"sites": {"Au1": {"Vzz_1e21_V_per_m2": 13.9, "asymmetry": 0.43, "Vzz_axis": "at 87° to its shortest bond (to O)", "isotope": "197Au", "quadrupole_coupling_size_MHz": 184, "highest_NQR_line_MHz": 94.9}, "Au2": {"Vzz_1e21_V_per_m2": -8.03, "asymmetry": 0.64, "Vzz_axis": "at 24° to its shortest bond (to O)", "isotope": "197Au", "quadrupole_coupling_size_MHz": 106, "highest_NQR_line_MHz": 56.6}, "C": {"Vzz_1e21_V_per_m2": 2.86, "asymmetry": 0.17}, "O1": {"Vzz_1e21_V_per_m2": -16.5, "asymmetry": 0.09, "isotope": "17O", "quadrupole_coupling_size_MHz": 10.2, "highest_NQR_line_MHz": 3.06}, "O2": {"Vzz_1e21_V_per_m2": 12.8, "asymmetry": 0.44, "isotope": "17O", "quadrupole_coupling_size_MHz": 7.93, "highest_NQR_line_MHz": 2.3}, "O3": {"Vzz_1e21_V_per_m2": 11.7, "asymmetry": 0.34, "isotope": "17O", "quadrupole_coupling_size_MHz": 7.22, "highest_NQR_line_MHz": 2.12}, "O4": {"Vzz_1e21_V_per_m2": 12.5, "asymmetry": 0.36, "isotope": "17O", "quadrupole_coupling_size_MHz": 7.72, "highest_NQR_line_MHz": 2.26}}}, "structure": {"cell": {"a": 5, "b": 6.143, "c": 11.555, "beta": 90.97}, "sites": [["Au", "2a", 0, 0, 0], ["Au", "4e", 0.2435, 0.0147, 0.5914], ["C", "4e", 0.3323, 0.6655, 0.3183], ["O", "4e", 0.0643, 0.1854, 0.4609], ["O", "4e", 0.1132, 0.5585, 0.3358], ["O", "4e", 0.418, 0.6846, 0.2156], ["O", "4e", 0.4573, 0.7512, 0.9049]], "relaxed_in": "r²SCAN", "starting_structure": "a guess, made by putting other elements into another crystal's structure, and relaxing or resizing it with learned potentials"}, "ground_state": {"method": "r²SCAN", "program": "dft", "energy_above_hull_meV_per_atom": 30, "magnetic_order": "antiferromagnetic"}, "notes_on_the_results": {"notes": ["By Löwdin's projections in the DFT code, Au1's d orbitals hold 9.03 electrons, and dxy + dx²−y² − (dxz + dyz)/2 − dz² is −0.66, with z along the axis of Vzz; Au2's d orbitals hold 9.13 electrons, and dxy + dx²−y² − (dxz + dyz)/2 − dz² is +0.33, with z along the axis of Vzz. These counts move charge from anions to cations, so they compare only between sites with like neighbours, and to about 0.03 electron. A positive imbalance makes Vzz more positive, but uneven p orbitals, which aren't counted, often outweigh it.", "The gradient at Au1 and Au2 is less sure than the known error says. Those of linear gold(I) were 11 to 38% too small, and those of square-planar gold(III) up to 1.9 mm/s off, most of all where the measured one is near zero.", "The remaining notes are on the crystal's structure and ground state.", "The ground state's band edges weren't searched for again with spin–orbit coupling, so its gap with that may be too wide.", "In r²SCAN, a gap as narrow as this crystal's is often half the real one, or less."]}, "run_times": {"this_property": ["r²SCAN single point with electric field gradients (52 atoms, 120 k-points, spin-polarised): 2.2 min on 16 vCPUs (Intel Xeon).", "r²SCAN single point (52 atoms, 120 k-points, spin-polarised): 4.3 min on 16 vCPUs (AMD EPYC).", "Together these used 1.7 vCPU-hours."]}}